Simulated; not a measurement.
{"formula": "MgHfN2", "space_group": "Pnma", "property": "infrared spectrum", "method": {"name": "r²SCAN, from the harmonic vibrations at Γ and the Born charges", "program": "dft", "known_error": "In our tests of r²SCAN on 200 measured infrared and Raman lines of 41 crystals, half of the frequencies were within 1.6% and nine in ten within 7%, soft ones worst, but no intensity was compared with a measurement."}, "notes": ["By symmetry, the optical modes are 8Ag + 4B1g + 8B2g + 4B3g, seen in Raman spectra alone; 7B1u + 3B2u + 7B3u, seen in infrared spectra alone; and 4Au, seen in neither.", "Only a few kinds of bond are examined in naming a mode's motion, so it may also stretch others.", "The lines are at their harmonic, transverse frequencies. Stability away from Γ wasn't calculated. Intensities are areas, averaged over directions and for a mole of the formula as it's written. A relative one has the largest as 100, and is null where symmetry forbids the line. Brackets give the direction of the field that is absorbed. Only the main shares of the kinetic energy are given.", "The values leave out spin–orbit coupling.", "The remaining notes are on the crystal's structure and ground state.", "The gap in r²SCAN is typically 20 to 30% too narrow, by our tests."], "structure": {"cell": {"a": 6.368, "b": 4.419, "c": 7.386}, "sites": [["Mg", "4c", 0.0783, 0.25, 0.1187], ["Hf", "4c", 0.0878, 0.25, 0.6304], ["N", "4c", 0.4157, 0.25, 0.632], ["N", "4c", 0.4206, 0.25, 0.1152]], "relaxed_in": "r²SCAN", "starting_structure": "a calculated one from the Alexandria database"}, "values": {"infrared_active_lines": 17, "strongest_line_cm-1": 352, "its_intensity_km_per_mol": 1326, "total_intensity_km_per_mol": 5389, "highest_polar_longitudinal_frequency_cm-1": 774, "lines": [{"frequency_cm-1": 84, "symmetry": "B3u (∥ a)", "relative_intensity": 0, "raman_active": false, "kinetic_energy": "Hf 78%"}, {"frequency_cm-1": 104, "symmetry": "Au", "relative_intensity": null, "raman_active": false, "kinetic_energy": "Hf 99%"}, {"frequency_cm-1": 114, "symmetry": "Ag", "relative_intensity": null, "raman_active": true, "kinetic_energy": "Hf 88%"}, {"frequency_cm-1": 129, "symmetry": "B1u (∥ c)", "relative_intensity": 0, "raman_active": false, "kinetic_energy": "Hf 74%"}, {"frequency_cm-1": 142, "symmetry": "B1g", "relative_intensity": null, "raman_active": true, "kinetic_energy": "Hf 97%"}, {"frequency_cm-1": 153, "symmetry": "B3g", "relative_intensity": null, "raman_active": true, "kinetic_energy": "Hf 100%"}, {"frequency_cm-1": 169, "symmetry": "B2g", "relative_intensity": null, "raman_active": true, "kinetic_energy": "Hf 94%"}, {"frequency_cm-1": 207, "symmetry": "Ag", "relative_intensity": null, "raman_active": true, "kinetic_energy": "Hf 95%"}, {"frequency_cm-1": 214, "symmetry": "B2g", "relative_intensity": null, "raman_active": true, "kinetic_energy": "Hf 96%"}, {"frequency_cm-1": 220, "symmetry": "B2u (∥ b)", "relative_intensity": 68, "raman_active": false, "kinetic_energy": "N 50%, Mg 28%, Hf 22%", "motion": "stretches Hf–N"}, {"frequency_cm-1": 258, "symmetry": "Ag", "relative_intensity": null, "raman_active": true, "kinetic_energy": "Mg 66%, N 24%"}, {"frequency_cm-1": 271, "symmetry": "B3u (∥ a)", "relative_intensity": 0, "raman_active": false, "kinetic_energy": "Mg 79%"}, {"frequency_cm-1": 283, "symmetry": "Au", "relative_intensity": null, "raman_active": false, "kinetic_energy": "Mg 90%"}, {"frequency_cm-1": 297, "symmetry": "B1u (∥ c)", "relative_intensity": 2, "raman_active": false, "kinetic_energy": "Mg 73%, Hf 24%"}, {"frequency_cm-1": 301, "symmetry": "B3u (∥ a)", "relative_intensity": 0, "raman_active": false, "kinetic_energy": "Mg 79%, Hf 17%"}, {"frequency_cm-1": 302, "symmetry": "B2g", "relative_intensity": null, "raman_active": true, "kinetic_energy": "Mg 96%"}, {"frequency_cm-1": 320, "symmetry": "B1u (∥ c)", "relative_intensity": 0, "raman_active": false, "kinetic_energy": "Mg 90%"}, {"frequency_cm-1": 330, "symmetry": "B2g", "relative_intensity": null, "raman_active": true, "kinetic_energy": "Mg 86%"}, {"frequency_cm-1": 333, "symmetry": "Ag", "relative_intensity": null, "raman_active": true, "kinetic_energy": "Mg 88%", "motion": "stretches Mg–N"}, {"frequency_cm-1": 339, "symmetry": "B1g", "relative_intensity": null, "raman_active": true, "kinetic_energy": "Mg 83%"}, {"frequency_cm-1": 348, "symmetry": "B3g", "relative_intensity": null, "raman_active": true, "kinetic_energy": "Mg 98%"}, {"frequency_cm-1": 352, "symmetry": "B2u (∥ b)", "relative_intensity": 100, "raman_active": false, "kinetic_energy": "Mg 62%, N 38%", "motion": "stretches Mg–N"}, {"frequency_cm-1": 372, "symmetry": "Ag", "relative_intensity": null, "raman_active": true, "kinetic_energy": "N 61%, Mg 38%", "motion": "stretches Mg–N"}, {"frequency_cm-1": 422, "symmetry": "B3u (∥ a)", "relative_intensity": 11, "raman_active": false, "kinetic_energy": "N 86%", "motion": "stretches Mg–N"}, {"frequency_cm-1": 429, "symmetry": "B1g", "relative_intensity": null, "raman_active": true, "kinetic_energy": "N 86%", "motion": "stretches Mg–N"}, {"frequency_cm-1": 431, "symmetry": "Au", "relative_intensity": null, "raman_active": false, "kinetic_energy": "N 90%", "motion": "stretches Mg–N"}, {"frequency_cm-1": 431, "symmetry": "B2g", "relative_intensity": null, "raman_active": true, "kinetic_energy": "N 86%", "motion": "stretches Mg–N"}, {"frequency_cm-1": 438, "symmetry": "B1u (∥ c)", "relative_intensity": 7, "raman_active": false, "kinetic_energy": "N 87%", "motion": "stretches Hf–N and Mg–N"}, {"frequency_cm-1": 438, "symmetry": "Au", "relative_intensity": null, "raman_active": false, "kinetic_energy": "N 99%", "motion": "stretches Hf–N"}, {"frequency_cm-1": 468, "symmetry": "B1u (∥ c)", "relative_intensity": 24, "raman_active": false, "kinetic_energy": "N 95%", "motion": "stretches Mg–N"}, {"frequency_cm-1": 478, "symmetry": "B3g", "relative_intensity": null, "raman_active": true, "kinetic_energy": "N 98%", "motion": "stretches Mg–N"}, {"frequency_cm-1": 488, "symmetry": "B3u (∥ a)", "relative_intensity": 33, "raman_active": false, "kinetic_energy": "N 86%", "motion": "stretches Mg–N"}, {"frequency_cm-1": 510, "symmetry": "B2u (∥ b)", "relative_intensity": 18, "raman_active": false, "kinetic_energy": "N 100%", "motion": "stretches Hf–N"}, {"frequency_cm-1": 540, "symmetry": "B1u (∥ c)", "relative_intensity": 67, "raman_active": false, "kinetic_energy": "N 88%", "motion": "stretches Mg–N and Hf–N"}, {"frequency_cm-1": 549, "symmetry": "B3g", "relative_intensity": null, "raman_active": true, "kinetic_energy": "N 100%", "motion": "stretches Hf–N"}, {"frequency_cm-1": 561, "symmetry": "Ag", "relative_intensity": null, "raman_active": true, "kinetic_energy": "N 98%", "motion": "stretches Hf–N and Mg–N"}, {"frequency_cm-1": 584, "symmetry": "B1g", "relative_intensity": null, "raman_active": true, "kinetic_energy": "N 100%", "motion": "stretches Hf–N"}, {"frequency_cm-1": 588, "symmetry": "Ag", "relative_intensity": null, "raman_active": true, "kinetic_energy": "N 96%", "motion": "stretches Hf–N"}, {"frequency_cm-1": 589, "symmetry": "B2g", "relative_intensity": null, "raman_active": true, "kinetic_energy": "N 98%", "motion": "stretches Hf–N"}, {"frequency_cm-1": 597, "symmetry": "B2g", "relative_intensity": null, "raman_active": true, "kinetic_energy": "N 96%", "motion": "stretches Hf–N and Mg–N"}, {"frequency_cm-1": 605, "symmetry": "B3u (∥ a)", "relative_intensity": 59, "raman_active": false, "kinetic_energy": "N 95%", "motion": "stretches Hf–N"}, {"frequency_cm-1": 612, "symmetry": "Ag", "relative_intensity": null, "raman_active": true, "kinetic_energy": "N 100%", "motion": "stretches Hf–N"}, {"frequency_cm-1": 652, "symmetry": "B3u (∥ a)", "relative_intensity": 11, "raman_active": false, "kinetic_energy": "N 93%", "motion": "stretches Hf–N"}, {"frequency_cm-1": 743, "symmetry": "B1u (∥ c)", "relative_intensity": 5, "raman_active": false, "kinetic_energy": "N 99%", "motion": "stretches Hf–N"}, {"frequency_cm-1": 751, "symmetry": "B2g", "relative_intensity": null, "raman_active": true, "kinetic_energy": "N 97%", "motion": "stretches Hf–N"}]}, "ground_state": {"method": "r²SCAN", "program": "dft", "energy_above_hull_meV_per_atom": 49, "magnetic_order": "none"}, "notes_on_the_results": {"notes": ["The Born charges, as means over directions and each element's atoms, are 1.91 for Mg, 4.35 for Hf and −3.13 for N. A line's dipole needn't follow from the mean Born charges, since their principal values run from 3.52 to 5.58 for Hf and from −4.89 to −1.70 for N.", "The remaining notes are on the crystal's structure and ground state.", "The crystal lies 49 meV per atom above another structure of this formula, one built by analogy with a form of MgZrN₂, in space group I4_1/amd."]}, "run_times": {"this_property": ["r²SCAN DFPT Γ-point phonons, permittivity and Born charges with their ground state (16 atoms, 72 k-points, further k-points of its own for the field's response): 2.0 min on 16 vCPUs (Intel Xeon)."]}}